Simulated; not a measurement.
{"formula": "Y3Ga5O12", "space_group": "Ia-3d", "property": "point defect", "of": {"defect": "F on O's site"}, "method": {"name": "r²SCAN supercell at one k-point, searched from several starting structures in PBEsol, corrected for its size, and set against HSE06's band edges", "program": "VASP 6.6.1, with our DFT code for the band edges and the permittivity, and pydefect 0.10.1 for the correction", "known_error": "Twenty donors' levels were 0.15 eV from measured ones on average, but the seven deeper than 0.1 eV were 0.4 off and the worst 1.4; formation energies were 0.5 eV off for Schottky and Frenkel pairs, nearly all in halides, and a like calculation of neutral oxygen vacancies was 0.8 eV off."}, "notes": ["Charges from +1 to −1 were calculated, in a supercell of 80 atoms whose images lie 10.6 Å apart. There, at one mean-value k-point, away from Γ, VASP relaxed nine defect structures with PBEsol, and then, with r²SCAN, the best at each charge that the defect held. A relaxation stops, often at its first step in the second functional, once it is predicted to gain under 4 meV more in the first or 8 meV in the second, and that gain is counted. One that runs out of steps may have up to 50 meV left. The size correction (after Kumagai and Oba) uses a static permittivity of 12.5.", "The remaining notes are on the crystal's structure and ground state.", "The gap in r²SCAN is typically 20 to 30% too narrow, by our tests."], "caution": "Some of these results are doubtful; see the notes after them.", "values": {"host_band_gap_eV": 5.35, "stable_charges": null, "transition_levels": [{"charges": "+1/0", "above_valence_band_eV": null, "below_conduction_band_eV": null}, {"charges": "0/-1", "above_valence_band_eV": null, "below_conduction_band_eV": null}], "formation_energy_with_fermi_level_at_valence_band_top_eV": {"+1": -2.84, "0": null, "-1": 7.44}, "formation_energy_with_fermi_level_in_mid_gap_eV": -0.17, "growth_for_these_energies": {"favours_the_defect": "most", "chemical_potentials_from_elements_at_0_K_eV": {"F": -4.33, "O": -3.4}, "in_equilibrium_with": ["solid GaO from our own calculations", "solid Y₃O₂F₅ (structure by analogy)"]}, "unpaired_electrons": {"+1": 0, "0": 1, "-1": 0}}, "structure": {"cell": {"a": 12.282}, "sites": [["Y", "24c", 0.125, 0, 0.25], ["Ga", "16a", 0, 0, 0], ["Ga", "24d", 0.375, 0, 0.25], ["O", "96h", 0.0276, 0.0552, 0.6499]], "relaxed_in": "r²SCAN", "starting_structure": "a measured one from the Crystallography Open Database"}, "ground_state": {"method": "r²SCAN", "program": "our DFT code", "energy_above_hull_meV_per_atom": 0, "magnetic_order": "none"}, "notes_on_the_results": {"notes": ["Aligned by the mean electrostatic potential, HSE06's valence-band top lies 0.77 eV below r²SCAN's, and its conduction-band bottom 0.32 eV above r²SCAN's, whose gap is 4.25 eV with the supercell's settings. Unless it is said below, a deep level stays put while those edges move, so its depth changes by that edge's shift.", "The charges' crossing (+1/−1) lies 5.14 eV above the valence-band top.", "At a charge of +1, it has 2 Ga at 1.94 to 2.19 Å and 2 Y at 2.45 to 2.64 Å, where O had 2 Ga at 1.84 to 1.99 Å and 2 Y at 2.34 to 2.44 Å. At a charge of −1, it has 1 Ga at 2.06 Å and 2 Y at 2.32 to 2.52 Å, where O had 2 Ga at 1.84 to 1.99 Å and 2 Y at 2.34 to 2.44 Å (of which 1 Ga is now 2.87 Å away), and one Ga atom has moved 1.0 Å away from the defect's site. At a charge of 0 the defect has the localised electron. 40% of its orbital is on one Ga, with 28% in all on three O and 9% on one F nearby. The Ga's 3 bonds to O, of 1.81 Å, lengthen by 0.10 Å, and its bond to F, of 1.94 Å, lengthens by 0.29 Å.", "The following capture's numbers are only for information, and aren't settled, since the energy of one of its two charges isn't. At a charge of 0 the defect can capture a hole from the valence-band top, which frees 5.10 eV. The atoms then move, by 2.8 amu^½ Å in mass-weighted distance, and give 1.61 eV to phonons, so the emission peaks at 3.49 eV. Of that relaxation, 0.36 eV is the correction for the cell's size, mostly for the ions' polarisation beyond it. The motion and its forces are only those within the cell. By the forces that set off that motion, the phonons' mean energy is 57 meV, and so the Huang–Rhys factor is 28. That makes the band 0.72 eV wide at half its height in the cold, and 0.80 eV at 300 K. The two states' parabolas cross 1.9 eV up, which is the classical barrier to capture without light. Any error in HSE06's gap passes into these energies.", "At a charge of −1 the extra electrons spread widely from each of the search's usual starting structures that settled in PBEsol, whose conduction band lies too low. So four distorted starting structures were relaxed again at a k-point where that band lies 1.09 eV higher. The lowest structure that kept those electrons localised was relaxed in r²SCAN at the usual k-point, and kept them there too.", "At a charge of 0 the electron is loosely trapped. In our tests such ones came out up to 1.1 eV deeper than in HSE06, so that charge's energy and levels aren't settled.", "These numbers aren't settled, and are only for information. The charges that came out stable are +1, 0 and −1. With the Fermi level at the valence-band top, the formation energy came out at 2.26 eV at a charge of 0. A localised carrier's energy is from an orbital of the distorted cell without it, and moves with its band edge from r²SCAN to HSE06. Counted from the valence-band top, the runs put the level (+1/0) at 5.10 eV and the level (0/−1) at 5.18 eV.", "F₂ and O₂ are taken as no richer than at 1000 K and 1 bar, and all else is at 0 K. With the Fermi level less than 2.84 eV above the valence-band top its energy is below zero, so it would form until it had pushed the Fermi level back.", "Only the nearest neighbours are listed, so longer bonds may be left out. HSE06 often makes so wide a gap too narrow, by a few tenths of an eV or, in the widest, by over 2 eV, so levels may lie further from one edge or both than is given, and one just inside the true gap may be missed. The edges' error also passes into the formation energies of charged states, and of those with a shallow or localised carrier."]}, "run_times": {"this_property": ["Our DFT code, r²SCAN single point (80 atoms, 3×3×3 k-mesh): 10 s on 16 vCPUs (AMD EPYC).", "Our DFT code, HSE06 single point (80 atoms, 2×2×2 k-mesh): 2.6 min on 32 vCPUs (AMD EPYC).", "Our DFT code, r²SCAN single point with band energies (80 atoms, 3×3×3 k-mesh, bands at 4 k-points): 16 s on 16 vCPUs (AMD EPYC).", "Our DFT code, r²SCAN DFPT Γ-point phonons, permittivity and Born charges with their ground state (80 atoms, 3×3×3 k-mesh, further k-points of its own for the field's response): 7.0 min on 16 vCPUs (AMD EPYC).", "pydefect, finite-size charge corrections, 13 runs: 2 to 3 s each on 4 vCPUs (AMD EPYC), summing to 29 s.", "Its runs, timed or not, include those on the perfect crystal, and any on an element, but not those behind its hull of competing phases."]}}